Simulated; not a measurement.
{"formula": "NbIr5", "space_group": "Cmmm", "property": "relaxed structure and formation energy", "method": {"name": "r²SCAN", "program": "dft", "known_error": "On alloys and other crystals with few anions or none in our tests, it missed measured formation enthalpies by 0.05 eV per atom and volumes by 1.5% on average. Its competing phases and elements may have used any of our builds. Put on one zero, their energies agreed within 0.13 meV per atom in nine of ten, but about one magnetic run in fifty ended in another state."}, "notes": ["A learned potential took the relaxation's first steps, and DFT finished it. No distortion of lower symmetry was looked for, except any that an order of spins or orbitals brings, so the crystal may be unstable against one.", "The values with spin–orbit coupling rest on a further run, with no atom moved. All the others leave it out.", "The hull is built from a list of measured and predicted phases of these elements, in the same method. Most of those were relaxed by a learned potential and then loosely by DFT, which in a few left the potential's cell as it was.", "In our tests the cohesive energies of 22 transition metals missed by 0.4 eV per atom on average, and a compound carries its elements' errors in proportion.", "The states at the Fermi level are averaged over about 0.1 eV.", "A label such as Ir1 counts that element's sites, in the structure's order.", "The formation energy is relative to bcc Nb and fcc Ir.", "Our list of phases has no other structure of this formula, so none was compared."], "structure": {"cell": {"a": 3.884, "b": 11.642, "c": 3.89}, "sites": [["Nb", "2a", 0, 0, 0], ["Ir", "2c", 0.5, 0, 0.5], ["Ir", "4i", 0, 0.3377, 0], ["Ir", "4j", 0, 0.1686, 0.5]], "relaxed_in": "r²SCAN", "before_relaxation": {"source": "a calculated one from the Alexandria database", "space_group": "Cmmm", "cell": {"a": 3.918, "b": 11.729, "c": 3.914}, "sites": [["Nb", "2a", 0, 0, 0], ["Ir", "2c", 0.5, 0, 0.5], ["Ir", "4i", 0, 0.3373, 0], ["Ir", "4j", 0, 0.1688, 0.5]]}}, "values": {"formation_energy_eV_per_atom": -0.417, "energy_above_hull_meV_per_atom": 40, "cohesive_energy_eV_per_atom": 7.43, "band_gap_eV": 0.0, "states_at_fermi_level_per_eV_per_atom": 0.57, "unenhanced_sommerfeld_coefficient_mJ_per_K2_per_mol_of_atoms": 1.34, "density_g_per_cm3": 19.9, "volume_Å3_per_atom": 14.66, "magnetic_order": "none", "formation_energy_with_spin_orbit_eV_per_atom": -0.414, "band_gap_with_spin_orbit_eV": 0.0, "states_at_fermi_level_with_spin_orbit_per_eV_per_atom": 0.55, "dimensions_of_bonding": 3, "is_polar": false, "nearest_neighbours_Å": {"Ir–Ir": 2.71, "Nb–Ir": 2.71}, "neighbours": {"Nb": "12 Ir (4 at 2.71, 4 at 2.75 and 4 at 2.76 Å) [cuboctahedron]", "Ir1": "8 Ir (4 at 2.71 and 4 at 2.76 Å) and 4 Nb at 2.75 Å [cuboctahedron]", "Ir2": "2 Nb at 2.71 Å and 10 Ir at 2.71 to 2.82 Å [cuboctahedron]", "Ir3": "10 Ir at 2.71 to 2.77 Å and 2 Nb at 2.76 Å [cuboctahedron]"}, "shortest_distances_of_other_pairs_Å": {"Nb–Nb": 3.88}, "lowest_mixture_of_other_formulas": [{"formula": "NbIr3", "space_group": "P6_3/mmc", "share_of_atoms": 0.667, "formation_energy_eV_per_atom": -0.687, "structure_is_by_analogy": true}, {"formula": "Ir", "share_of_atoms": 0.333}], "energy_above_that_mixture_meV_per_atom": 40}, "notes_on_the_results": {"notes": ["The NbIr₃ in the mixture lies 9 meV per atom below a measured form, which is in space group Pm-3m (COD 1538111).", "No lower state came from starting with parallel spins."]}, "run_times": {"relaxation_and_ground_state": ["The learned potential PET-MAD, first guess at the structure, which DFT may not use (6 atoms): 9 s on 4 vCPUs (Intel Xeon).", "r²SCAN single point, 5 runs (6 atoms): from 5 s (120 k-points, spin-polarised) to 15 s (378 k-points, spin-polarised, light settings) on 4 vCPUs, summing to 37 s.", "r²SCAN relaxation (6 atoms, 400 k-points, 5 steps): 3 s on one H100 GPU.", "r²SCAN single point with band energies (6 atoms, 480 k-points, bands at 375 k-points): 13 s on 16 vCPUs (AMD EPYC).", "r²SCAN single point with density of states (6 atoms, 288 k-points, 2,304-point k-mesh for the density of states): 19 s on 4 vCPUs (Intel Xeon Platinum 8488C).", "r²SCAN+SOC single point with density of states (6 atoms, 288 k-points, 2,304-point k-mesh for the density of states): 26 s on 16 vCPUs (AMD EPYC).", "Together these used 15 vCPU-minutes and 3 s of an H100."]}}